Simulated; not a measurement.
{"formula": "CsMnMo2O8", "space_group": "C2/m", "property": "orbital make-up of the electronic states", "method": {"name": "r²SCAN+U (U = 1.7 eV on Mn and 2.7 eV on Mo), with Löwdin's projections of the states", "program": "our DFT code", "known_error": "In our tests on eleven compounds of Cr to Ni, VASP's U, which acts on other orbitals than our DFT code's, gave the d states 1 to 9 points more of the valence edge, in one made the lowest empty state another band's, and moved the d states' centre up by up to 0.4 eV and the anion's p down by up to 0.6 in the five where those were compared, while another choice of orbitals often changes a share by 10 to 60% of itself."}, "notes": ["Our DFT code projects the states on free atoms' orbitals, made orthogonal by Löwdin's method, and our own script averages over energy, so counts and shares are approximate.", "A shell's centre is the mean energy of the middle 80% of its filled states, over all its element's atoms, and its marks are the means around their 10% and 90% points. Its count includes its share of the bonds, so a formally empty shell has one too.", "What a shell has below the lowest energy that is counted, as in the 2s bands of N, O and F, is left out, so its count can be short.", "Energies are from the valence-band top, and states are counted down to −12 eV, or −17 for Cs 5p. A shell may have gaps between its marks, so its centre is a mean and needn't be a level. Weight in a distant band can pull a mark far out, and the centre too.", "The U lowers the filled states of the shell that it acts on and raises the empty ones, so these figures depend on its size.", "The shares of the highest filled and the lowest empty state are means over any states that are degenerate with them. Those within 0.3 eV can differ, since a flatter band nearby can outweigh that state.", "The rest of the states lies in shells that aren't named, such as most elements' outer s, or in no orbital, as between the atoms. Most metals' empty p shells aren't projected on, so their neighbours' counts and shares take in part of that weight.", "The empty d shell of Cs isn't projected on, so the other atoms' shares take in part of that weight.", "These states are calculated without spin–orbit coupling, which would split Cs 5p.", "The remaining notes are on the crystal's structure and ground state.", "In our tests on oxides, the gap in r²SCAN with a U missed measured ones by 0.5 eV on average, and was about as often too wide as too narrow.", "r²SCAN+U can choose the wrong magnetic order, or give one to a crystal that really has none."], "caution": "The crystal's structure or ground state is in some doubt; see the notes after the results.", "values": {"filled_shells": {"Cs 5p": {"electrons_per_atom": 6.0, "centre_eV": -6.45, "lower_mark_eV": -6.6, "upper_mark_eV": -5.5}, "Mn 3d": {"electrons_per_atom": 4.8, "centre_eV": -3.52, "lower_mark_eV": -5.5, "upper_mark_eV": -0.8}, "Mo 4d": {"electrons_per_atom": 3.4, "centre_eV": -4.37, "lower_mark_eV": -5.5, "upper_mark_eV": -3.0}, "O 2p": {"electrons_per_atom": 4.8, "centre_eV": -2.83, "lower_mark_eV": -5.2, "upper_mark_eV": -1.3}}, "shares_within_0.3_eV_of_the_valence_band_top_percent": {"O 2p": 48, "Mn 3d": 41, "Mo 4d": 4, "the rest": 7}, "shares_within_0.3_eV_of_the_conduction_band_bottom_percent": {"Mn 3d": 50, "O 2p": 29, "Mo 4d": 13, "the rest": 9}, "shares_of_the_highest_filled_state_percent": {"O 2p": 49, "Mn 3d": 40, "Mo 4d": 4, "the rest": 7}, "shares_of_the_lowest_empty_state_percent": {"Mn 3d": 50, "O 2p": 27, "Mo 4d": 13, "the rest": 9}}, "structure": {"cell": {"a": 9.614, "b": 5.667, "c": 8.423, "beta": 91.5}, "sites": [["Cs", "2a", 0, 0, 0], ["Mn", "2c", 0, 0, 0.5], ["Mo", "4i", 0.3668, 0, 0.6887], ["O", "4i", 0.2198, 0, 0.5646], ["O", "4i", 0.3202, 0, 0.8853], ["O", "8j", 0.0297, 0.2387, 0.3423]], "relaxed_in": "r²SCAN+U (U = 1.7 eV on Mn and 2.7 eV on Mo)", "starting_structure": "a calculated one from the Open Quantum Materials Database"}, "ground_state": {"method": "r²SCAN+U", "program": "our DFT code", "energy_above_hull_meV_per_atom": 4, "magnetic_order": "antiferromagnetic"}, "notes_on_the_results": {"notes": ["The highest energy at which Cs 5p holds most of the states is −6.32 eV, and the next band begins 0.30 eV above that.", "The remaining notes are on the crystal's structure and ground state.", "The electrons with a U may settle in several states, and this is the lowest that a search found in this cell."]}, "run_times": {"this_property": ["Our DFT code, r²SCAN+U single point with density of states (24 atoms, 45 k-points, 539-point k-mesh for the density of states, spin-polarised): 6.0 min on 16 vCPUs (Intel Xeon)."]}}